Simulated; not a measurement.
{"formula": "Li4TaNb3O12", "space_group": "R3", "property": "core-level shift in X-ray photoemission", "of": {"line": "Nb 3d", "reference": "niobium, in space group 229"}, "method": {"name": "r²SCAN without spin–orbit coupling, with a core electron taken out of one atom in a supercell of 80 atoms, and the valence electrons relaxed (ΔSCF). Our own script subtracts the reference crystal's result", "program": "VASP 6.6.1, with our DFT code and pydefect 0.10.1 for a charged supercell's images", "known_error": "In our tests on 16 lines of oxides with a gap, 11 shifts were 0.4 to 1.5 eV above the measured ones, by 1.1 on average, and the others, which were Ti's and those of the narrow-gap Bi₂O₂Se, were up to 0.8 below them."}, "notes": ["The hole leaves the supercell charged. The screening part includes a correction of +0.45 eV for its periodic images, with the electrons' permittivity of 4.7 to 4.9 that our DFT code gives in r²SCAN.", "Counted from the valence band's top, as the known error's measurements of such crystals are too, a shift tells as much of that top as of the atom's charge. Counted from the Fermi level, as most spectra are, the line would lie higher by up to that top's real distance from the conduction band. The top is r²SCAN's, whose error differs between kinds of state, so a small shift between two crystals with unlike tops may be the functional's.", "The sites of Nb are numbered as the structure lists them, and a value without a site is the mean over its atoms.", "A positive shift is a higher binding energy than the reference's. The initial-state part is from the level's depth in the ground state, and the screening part is positive where the hole is screened less well than in the reference. Satellites, vibrations and surfaces are left out.", "The level's depth is from the crystal's own cell, and the screening part from two runs of the supercell with the same settings, with the hole and without. There the hole's atom is a species of its own, and the others may have softer PAW files.", "The reference was calculated at its measured structure.", "The remaining notes are on the crystal's structure and ground state.", "In a wide-gap oxide of Ti, V, Nb, Ta, Mo or W, the gap in r²SCAN is typically 0 to 15% below the measured edge of absorption, by our tests."], "values": {"binding_energy_from_the_valence_band_top_eV": 204.43, "binding_energy_shift_eV": 2.13, "initial_state_part_eV": 0.3, "screening_part_eV": 1.83, "binding_energy_from_the_valence_band_top_by_site_eV": {"Nb1": 204.39, "Nb2": 204.48, "Nb3": 204.41}, "binding_energy_shift_by_site_eV": {"Nb1": 2.09, "Nb2": 2.18, "Nb3": 2.11}, "initial_state_part_by_site_eV": {"Nb1": 0.24, "Nb2": 0.36, "Nb3": 0.29}, "screening_part_by_site_eV": {"Nb1": 1.84, "Nb2": 1.82, "Nb3": 1.83}, "counted_from": "the valence band's top", "reference_counted_from": "the Fermi level"}, "structure": {"cell": {"a": 5.137, "c": 27.725}, "sites": [["Li", "3a", 0, 0, 0], ["Li", "3a", 0, 0, 0.248], ["Li", "3a", 0, 0, 0.4984], ["Li", "3a", 0, 0, 0.7486], ["Ta", "3a", 0, 0, 0.3573], ["Nb", "3a", 0, 0, 0.1076], ["Nb", "3a", 0, 0, 0.6077], ["Nb", "3a", 0, 0, 0.8577], ["O", "9b", 0.0099, 0.3783, 0.4732], ["O", "9b", 0.0105, 0.6318, 0.723], ["O", "9b", 0.0101, 0.6316, 0.2232], ["O", "9b", 0.0108, 0.3799, 0.9732]], "relaxed_in": "r²SCAN", "starting_structure": "an ordered model of a disordered alloy, made by putting other elements into a structure from the Materials Project or the Crystallography Open Database and relaxing it with the learned potential PET-OMat"}, "ground_state": {"method": "r²SCAN", "program": "our DFT code", "energy_above_hull_meV_per_atom": 1, "magnetic_order": "none"}, "run_times": {"this_property": ["Our DFT code, r²SCAN DFPT permittivity and Born charges with their ground state (20 atoms, 49 k-points, further k-points of its own for the field's response): 15 s on 16 vCPUs (AMD EPYC).", "pydefect, image-charge correction: 1 s on 4 vCPUs (Intel Xeon).", "Its runs, timed or not, include those on its reference."]}}